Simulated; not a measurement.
{"formula": "AgPbBiBr6", "space_group": "P-31c", "property": "relaxed structure and formation energy", "method": {"name": "r²SCAN+rVV10", "program": "dft"}, "notes": ["A learned potential took the relaxation's first steps, and DFT finished it. No distortion of lower symmetry was looked for, except any that an order of spins or orbitals brings, so the crystal may be unstable against one.", "The values with spin–orbit coupling rest on a further run, with no atom moved. All the others leave it out. In our tests on four compounds of Pb, formation energies lay 0.12 eV per atom below measured enthalpies on average without the coupling, and 0.03 below with it.", "The hull is built from a list of measured and predicted phases of these elements, in the same method. Most of those were relaxed by a learned potential and then loosely by DFT, which in a few left the potential's cell as it was.", "In our tests the cohesive energies of 22 transition metals missed by 0.4 eV per atom on average, and a compound carries its elements' errors in proportion.", "Without spin–orbit coupling, which lowers free atoms of Tl, Pb, Bi and Po, the cohesive energy is too high.", "Our list of phases has no other structure of this formula, so none was compared.", "r²SCAN+rVV10 puts Cu's and Ag's filled d levels too high, so such a compound's gap is typically 1 to 2 eV too narrow, and can close.", "With spin–orbit coupling a gap in r²SCAN+rVV10 is usually too narrow, so it needn't be nearer the real one than the gap without."], "values": {"formation_energy_eV_per_atom": -0.785, "energy_above_hull_meV_per_atom": 25, "cohesive_energy_eV_per_atom": 2.75, "band_gap_eV": 2.42, "gap_is_direct": false, "least_direct_gap_eV": 2.56, "density_g_per_cm3": 5.64, "volume_Å3_per_atom": 32.82, "magnetic_order": "none", "formation_energy_with_spin_orbit_eV_per_atom": -0.712, "band_gap_with_spin_orbit_eV": 1.36, "least_direct_gap_with_spin_orbit_eV": 1.56, "dimensions_of_bonding": 3, "is_polar": false, "nearest_neighbours_Å": {"Ag–Br": 2.84, "Bi–Br": 2.87, "Pb–Br": 3.02}, "neighbours": {"Ag": "6 Br at 2.84 Å [AgBr₆ octahedron]", "Pb": "6 Br at 3.02 Å [PbBr₆ octahedron, angles 87 to 93°]", "Bi": "6 Br at 2.87 Å [BiBr₆ octahedron, angles 86 to 93°]", "Br": "1 Ag at 2.84 Å, 1 Bi at 2.87 Å and 1 Pb at 3.02 Å"}, "lowest_mixture_of_other_formulas": [{"formula": "BiBr3", "space_group": "C2/m", "share_of_atoms": 0.444, "formation_energy_eV_per_atom": -0.814, "structure_is_from": "the Materials Project"}, {"formula": "PbBr2", "space_group": "Pnma", "share_of_atoms": 0.333, "formation_energy_eV_per_atom": -1.055, "structure_is_from": "the Materials Project"}, {"formula": "AgBr", "space_group": "Fm-3m", "share_of_atoms": 0.222, "formation_energy_eV_per_atom": -0.436, "structure_is_from": "the Materials Project"}], "energy_above_that_mixture_meV_per_atom": 25}, "structure": {"cell": {"a": 7.204, "c": 13.144}, "sites": [["Ag", "2c", "1/3", "2/3", 0.25], ["Pb", "2b", 0, 0, 0], ["Bi", "2d", "2/3", "1/3", 0.25], ["Br", "12i", 0.0028, 0.3527, 0.1256]], "relaxed_in": "r²SCAN+rVV10", "before_relaxation": {"source": "a calculated one from the Alexandria database", "space_group": "P-31c", "cell": {"a": 7.334, "c": 13.382}, "sites": [["Ag", "2c", "1/3", "2/3", 0.25], ["Pb", "2b", 0, 0, 0], ["Bi", "2d", "2/3", "1/3", 0.25], ["Br", "12i", 0.0002, 0.3491, 0.1277]]}}, "notes_on_the_results": {"notes": ["Through its 6 Br, Ag shares edges with 3 Bi, and corners with 6 Pb. Through its 6 Br, Pb shares corners with 6 Ag and 6 Bi. Through its 6 Br, Bi shares edges with 3 Ag, and corners with 6 Pb.", "The formation energy is relative to fcc Ag, fcc Pb, rhombohedral Bi and solid Br₂.", "No moments survive from a start with parallel spins.", "The band gap is indirect, from a point near k = (0.33, 0.33, 0.42) to Γ. The least direct gap lies at a point near k = (0.42, −0.21, 0.38). Here k is in the reciprocal axes of the conventional cell."], "on_the_method": {"known_error": "On compounds with a large volume per atom in our tests, it missed measured formation enthalpies by 0.06 eV per atom and volumes by 1.7% on average. Its competing phases and elements may have used any of our builds. Put on one zero, their energies agreed within 0.13 meV per atom in nine of ten, but about one magnetic run in fifty ended in another state."}}, "run_times": {"relaxation_and_ground_state": ["The learned potential PET-MAD, first guess at the structure, which DFT may not use (18 atoms): 15 s on 4 vCPUs (AMD EPYC).", "r²SCAN+rVV10 single point, 2 runs (18 atoms): 9 s (75 k-points) and 10 s (32 k-points, spin-polarised) on 16 vCPUs (Intel Xeon).", "r²SCAN+rVV10 single point (18 atoms, 12 k-points): 17 s on 4 vCPUs (Intel Xeon).", "r²SCAN+rVV10 relaxation (18 atoms, 32 k-points, 5 steps): 6 s on 16 vCPUs (AMD EPYC).", "r²SCAN+rVV10 single point with band energies, 4 runs (18 atoms, 32 k-points): from 10 s (bands at 21 k-points) to 21 s (bands at 55 k-points) on 16 vCPUs (Intel Xeon), summing to 61 s.", "r²SCAN+rVV10+SOC single point with band energies, 2 runs (18 atoms, 12 k-points): 22 s (bands at 12 k-points) and 31 s (with a search for the band edges over many further k-points) on 16 vCPUs (Intel Xeon).", "Together these used 39 vCPU-minutes."]}}